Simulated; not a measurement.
{"formula": "GdPdGe", "space_group": "Pmmn", "property": "altermagnetism and spin splitting", "method": {"name": "r²SCAN", "program": "dft", "known_error": "Its classing of a given order agreed with a second analysis for all 137 antiferromagnets in our tests, so it is as sure as the calculated order and structure."}, "notes": ["These values belong to the calculated collinear order, which may well not be the real one, and another order would have others.", "The remaining notes are on the crystal's structure and ground state.", "r²SCAN can choose the wrong magnetic order in a metal."], "caution": "The crystal's structure or ground state is in some doubt; see the notes after the results.", "structure": {"origin_choice": 2, "cell": {"a": 4.422, "b": 14.172, "c": 7.597}, "sites": [["Gd", "2a", 0.25, 0.25, 0.2029], ["Gd", "2b", 0.25, 0.75, 0.2105], ["Gd", "4e", 0.25, 0.0019, 0.2852], ["Pd", "4e", 0.25, 0.1411, 0.5759], ["Pd", "4e", 0.25, 0.5961, 0.9181], ["Ge", "4e", 0.25, 0.1058, 0.9079], ["Ge", "4e", 0.25, 0.6542, 0.5902]], "relaxed_in": "r²SCAN", "starting_structure": "a calculated one from the Open Quantum Materials Database"}, "values": {"is_altermagnet": false, "largest_spin_moment_within_a_sphere_μB": 7.1, "best_other_order_less_best_altermagnet_meV_per_magnetic_atom": -5.3}, "ground_state": {"method": "r²SCAN", "program": "dft", "energy_above_hull_meV_per_atom": 0, "magnetic_order": "antiferromagnetic", "kind_of_order_is_decided_in_this_method": false}, "notes_on_the_results": {"notes": ["In the calculated order, spins are parallel out to 3.57 Å, and opposed in all of the Gd2–Gd3 pairs at 3.62 Å and in none of the Gd1–Gd2 pairs at 3.84 Å. An element's sites are numbered as they come in the structure. The real crystal's pattern can be another.", "It isn't an altermagnet, since an inversion takes one spin's atoms to the other's, which makes the two spins' bands the same at every k-point. Of the orders that were searched, the best altermagnet lies 5.3 meV per Gd higher. That compares the best order of each sort on the structure and k-points of the search's rougher runs, and so leaves out what each gains by relaxing.", "The remaining notes are on the crystal's structure and ground state.", "The magnetic order is undecided, since the lowest states are too close to rank with confidence."]}}